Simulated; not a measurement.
{"formula": "SrSn4Te6", "space_group": "P1", "property": "band gap", "method": {"name": "HSE06, without phonons or spin–orbit coupling, but for the values that name the coupling", "program": "dft", "known_error": "In our tests on 27 semiconductors to which it gave under 1 eV, HSE06 missed the measured gap by 0.2 eV on average."}, "notes": ["HSE06's band edges were sought on its k-mesh, at points where the ground state's bands lie at or near their edges, and where its own levels pointed to a narrower gap. So a place that symmetry doesn't fix is usually taken from those bands, and is only rough.", "The change that spin–orbit coupling makes to the gap is from HSE06 made self-consistent with it.", "In our tests on 16 gaps under 4 eV, HSE06 with the coupling was 0.2 eV narrower than measured on average, and it can be 1 eV narrower in an ionic crystal.", "Coordinates of k are in the reciprocal axes of the conventional cell."], "caution": "The crystal's structure or ground state is in some doubt; see the notes after the results.", "structure": {"cell": {"a": 6.584, "b": 6.506, "c": 9.455, "alpha": 77.3, "beta": 76.31, "gamma": 83.43}, "sites": [["Sr", "1a", 0, 0, 0], ["Sn", "1a", 0.0875, 0.5368, 0.6503], ["Sn", "1a", 0.3386, 0.1929, 0.2315], ["Sn", "1a", 0.5983, 0.0577, 0.6539], ["Sn", "1a", 0.7262, 0.6356, 0.3169], ["Te", "1a", 0.0817, 0.5087, 0.947], ["Te", "1a", 0.1524, 0.1049, 0.6283], ["Te", "1a", 0.2738, 0.721, 0.3397], ["Te", "1a", 0.5085, 0.9309, 0.0021], ["Te", "1a", 0.6497, 0.5893, 0.6433], ["Te", "1a", 0.7489, 0.1799, 0.314]], "relaxed_in": "r²SCAN+rVV10", "starting_structure": "a calculated one from the Alexandria database"}, "values": {"band_gap_eV": 0.42, "gap_type": "indirect", "valence_top_at": "near k = (0.51, 0.44, 0.49)", "conduction_bottom_at": "near k = (0.21, 0.27, −0.04)", "least_direct_gap_eV": 0.79, "least_direct_gap_at": "near k = (0.37, 0.41, 0.16)", "band_gap_with_spin_orbit_eV": 0.32, "least_direct_gap_with_spin_orbit_eV": 0.7}, "ground_state": {"method": "r²SCAN+rVV10", "program": "dft", "energy_above_hull_meV_per_atom": 101, "band_gap_eV": 0.25, "band_gap_with_spin_orbit_eV": 0.16, "magnetic_order": "none"}, "notes_on_the_results": {"notes": ["The remaining notes are on the crystal's structure and ground state.", "The crystal's relaxation moved far from the starting structure."]}, "run_times": {"this_property": ["HSE06 single point with band energies, 3 runs (11 atoms, 48 k-points): from 37 s (bands at 14 k-points) to 1.8 min (bands at 11 k-points) on 32 vCPUs, summing to 3.0 min.", "HSE06 single point with band energies (11 atoms, 12 k-points, bands at 3 k-points): 24 s on 16 vCPUs (AMD EPYC).", "HSE06+SOC single point with band energies (11 atoms, 12 k-points, bands at 3 k-points): 91 s on 32 vCPUs (AMD EPYC).", "Together these used 2.5 vCPU-hours."]}}